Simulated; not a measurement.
{"formula": "AgFeSe2", "space_group": "I-42d", "property": "cell", "units": {"volume": "Å³ per atom", "a": "Å", "c": "Å"}, "notes": ["A calculated cell leaves out zero-point and thermal expansion, unless its method names them.", "The starting structure is a calculated one from the Alexandria database, with 8 atoms in the primitive cell.", "The ground states with a U are in PBE+U (U = 3.5 eV on Fe).", "Each ground state has the lowest of a few collinear magnetic orders, which needn't be the real crystal's.", "A method without structure_from relaxed the crystal itself. Its time sums all of its runs on this crystal, with any search of magnetic orders. A method with structure_from starts from that ground state, whose runs its time leaves out, and so does one with relaxed_again_from, which then relaxes the crystal by its own method. Runs on elements and free atoms, which many crystals share, are mostly left out too. Machines differ, so like runs' times can differ severalfold. K-points are counted before symmetry."], "notes_on_several_methods": [{"methods": ["LDA", "AM05", "PBEsol", "optB86b-vdW", "optB88-vdW", "PBE+D3", "rev-vdW-DF2", "revPBE+D3", "rVV10", "vdW-DF-cx", "vdW-DF3-opt2"], "note": "The ground state's runs didn't search the filling of the open d or f shell, so a state of lower energy, perhaps with a gap, may have been missed."}], "calculated": {"the local density approximation": [{"method": "LDA", "program": "our DFT code", "values": {"volume": 21.5, "a": 5.671, "c": 10.696}, "magnetic_order": "antiferromagnetic", "vCPU_hours": 2.9, "longest_run": "Our DFT code, LDA relaxation (8 atoms, 576 k-points, spin-polarised, 5 steps): 79 s on 16 vCPUs (Intel Xeon)"}], "GGAs": [{"method": "AM05", "program": "VASP 6.6.1", "values": {"volume": 22.81, "a": 5.794, "c": 10.872}, "magnetic_order": "antiferromagnetic"}, {"method": "BLYP", "program": "our DFT code", "values": {"volume": 25.8, "a": 6.037, "c": 11.327}, "magnetic_order": "antiferromagnetic, undecided", "vCPU_hours": 1.1, "longest_run": "Our DFT code, BLYP relaxation (8 atoms, 200 k-points, spin-polarised, 6 steps): 51 s on 4 vCPUs (AMD EPYC)"}, {"method": "PBE", "program": "VASP 6.6.1", "values": {"volume": 24.15, "a": 5.917, "c": 11.037}, "magnetic_order": "antiferromagnetic"}, {"method": "PBE", "program": "our DFT code", "values": {"volume": 24.12, "a": 5.912, "c": 11.039}, "magnetic_order": "antiferromagnetic", "vCPU_hours": 0.8, "longest_run": "Our DFT code, PBE single point (16 atoms, 100 k-points, spin-polarised, light settings): 48 s on 4 vCPUs (AMD EPYC)"}, {"method": "PBEsol", "program": "our DFT code", "values": {"volume": 22.58, "a": 5.785, "c": 10.796}, "magnetic_order": "antiferromagnetic", "vCPU_hours": 2.1, "longest_run": "Our DFT code, PBEsol single point with band energies (8 atoms, 600 k-points, bands at 641 k-points, spin-polarised): 98 s on 16 vCPUs (AMD EPYC)"}, {"method": "PBEsol", "program": "VASP 6.6.1", "values": {"volume": 22.61, "a": 5.787, "c": 10.801}, "magnetic_order": "antiferromagnetic"}, {"method": "revPBE", "program": "our DFT code", "values": {"volume": 25.0, "a": 5.984, "c": 11.17}, "magnetic_order": "antiferromagnetic", "vCPU_hours": 1.1, "longest_run": "Our DFT code, revPBE relaxation (8 atoms, 200 k-points, spin-polarised, 7 steps): 52 s on 4 vCPUs (AMD EPYC)"}, {"method": "RPBE", "program": "our DFT code", "values": {"volume": 25.35, "a": 6.012, "c": 11.22}, "magnetic_order": "antiferromagnetic", "vCPU_hours": 0.96, "longest_run": "Our DFT code, RPBE relaxation (8 atoms, 200 k-points, spin-polarised, 7 steps): 54 s on 4 vCPUs (AMD EPYC)"}], "GGAs with dispersion forces": [{"method": "BEEF-vdW", "program": "VASP 6.6.1", "values": {"volume": 25.1, "a": 6.013, "c": 11.107}, "magnetic_order": "antiferromagnetic"}, {"method": "optB86b-vdW", "program": "VASP 6.6.1", "values": {"volume": 23.43, "a": 5.877, "c": 10.855}, "magnetic_order": "antiferromagnetic"}, {"method": "optB88-vdW", "program": "VASP 6.6.1", "values": {"volume": 23.94, "a": 5.919, "c": 10.935}, "magnetic_order": "antiferromagnetic"}, {"method": "PBE+D3", "program": "our DFT code", "values": {"volume": 22.94, "a": 5.844, "c": 10.746}, "magnetic_order": "antiferromagnetic", "vCPU_hours": 1.1, "longest_run": "Our DFT code, PBE+D3 single point with band energies (8 atoms, 200 k-points, bands at 642 k-points, spin-polarised): 1.8 min on 16 vCPUs (Intel Xeon)"}, {"method": "rev-vdW-DF2", "program": "VASP 6.6.1", "values": {"volume": 23.51, "a": 5.879, "c": 10.88}, "magnetic_order": "antiferromagnetic"}, {"method": "revPBE+D3", "program": "our DFT code", "values": {"volume": 22.55, "a": 5.86, "c": 10.507}, "magnetic_order": "antiferromagnetic", "vCPU_hours": 1.8, "longest_run": "Our DFT code, revPBE+D3 relaxation (16 atoms, 128 k-points, spin-polarised, 12 steps): 61 s on 16 vCPUs (AMD EPYC)"}, {"method": "rVV10", "program": "VASP 6.6.1", "values": {"volume": 24.45, "a": 5.958, "c": 11.018}, "magnetic_order": "antiferromagnetic"}, {"method": "vdW-DF-cx", "program": "VASP 6.6.1", "values": {"volume": 23.03, "a": 5.851, "c": 10.761}, "magnetic_order": "antiferromagnetic, undecided"}, {"method": "vdW-DF2", "program": "VASP 6.6.1", "values": {"volume": 26.55, "a": 6.128, "c": 11.31}, "magnetic_order": "antiferromagnetic"}, {"method": "vdW-DF3-opt2", "program": "VASP 6.6.1", "values": {"volume": 23.32, "a": 5.862, "c": 10.856}, "magnetic_order": "antiferromagnetic, undecided"}], "meta-GGAs": [{"method": "LAK", "program": "VASP 6.6.1", "values": {"volume": 25.78, "a": 6.071, "c": 11.193}, "magnetic_order": "antiferromagnetic"}, {"method": "MS2", "program": "VASP 6.6.1", "values": {"volume": 23.48, "a": 5.875, "c": 10.885}, "magnetic_order": "antiferromagnetic"}, {"method": "OFR2", "program": "VASP 6.6.1", "values": {"volume": 23.06, "a": 5.829, "c": 10.859}, "magnetic_order": "antiferromagnetic"}, {"method": "revTPSS", "program": "VASP 6.6.1", "values": {"volume": 23.46, "a": 5.897, "c": 10.794}, "magnetic_order": "antiferromagnetic"}, {"method": "r²SCAN", "program": "our DFT code", "values": {"volume": 24.02, "a": 5.924, "c": 10.952}, "magnetic_order": "antiferromagnetic", "vCPU_hours": 0.78, "longest_run": "Our DFT code, r²SCAN single point (16 atoms, 108 k-points, spin-polarised, light settings): 37 s on 16 vCPUs (AMD EPYC)"}, {"method": "r²SCAN", "program": "VASP 6.6.1", "values": {"volume": 23.99, "a": 5.914, "c": 10.972}, "magnetic_order": "antiferromagnetic"}, {"method": "r²SCAN", "program": "ABINIT 10.8.3", "values": {"volume": 23.99, "a": 5.915, "c": 10.971}, "magnetic_order": "antiferromagnetic"}, {"method": "r²SCAN+D3", "program": "our DFT code", "values": {"volume": 23.54, "a": 5.894, "c": 10.844}, "magnetic_order": "antiferromagnetic", "vCPU_hours": 1.5, "longest_run": "Our DFT code, r²SCAN+D3 relaxation (8 atoms, 200 k-points, spin-polarised, 4 steps): 74 s on 16 vCPUs (AMD EPYC)"}, {"method": "r²SCAN+D4", "program": "our DFT code", "values": {"volume": 23.68, "a": 5.902, "c": 10.875}, "magnetic_order": "antiferromagnetic", "vCPU_hours": 1.1, "longest_run": "Our DFT code, r²SCAN+D4 relaxation (8 atoms, 200 k-points, spin-polarised, 4 steps): 82 s on 16 vCPUs (Intel Xeon)"}, {"method": "r²SCAN+rVV10", "program": "our DFT code", "values": {"volume": 23.6, "a": 5.9, "c": 10.847}, "magnetic_order": "antiferromagnetic", "vCPU_hours": 1.2, "longest_run": "Our DFT code, r²SCAN+rVV10 relaxation (8 atoms, 200 k-points, spin-polarised, 4 steps): 71 s on 16 vCPUs (AMD EPYC)"}, {"method": "r²SCAN-L", "program": "VASP 6.6.1", "values": {"volume": 24.33, "a": 5.941, "c": 11.027}, "magnetic_order": "antiferromagnetic"}], "functionals with a Hubbard U": [{"method": "PBE+U", "program": "our DFT code", "values": {"volume": 25.29, "a": 6.04, "c": 11.092}, "magnetic_order": "ferromagnetic", "vCPU_hours": 2.9, "longest_run": "Our DFT code, PBE+U relaxation (16 atoms, 108 k-points, spin-polarised, 8 steps): 3.3 min on 16 vCPUs (AMD EPYC)"}], "hybrid functionals": [{"method": "B3LYP", "program": "our DFT code", "values": {"volume": 25.84, "a": 6.056, "c": 11.272}, "magnetic_order": "antiferromagnetic", "vCPU_hours": 5.9, "longest_run": "Our DFT code, B3LYP relaxation (8 atoms, 75 k-points, spin-polarised, 6 steps): 3.9 min on 16 vCPUs (Intel Xeon)"}, {"method": "HSE06", "program": "our DFT code", "values": {"volume": 24.65, "a": 5.967, "c": 11.073}, "magnetic_order": "antiferromagnetic", "vCPU_hours": 4.0, "longest_run": "Our DFT code, HSE06 single point (8 atoms, 75 k-points, spin-polarised): 3.1 min on 16 vCPUs (AMD EPYC)"}, {"method": "HSE06+D3", "program": "our DFT code", "values": {"volume": 23.37, "a": 5.883, "c": 10.803}, "magnetic_order": "antiferromagnetic", "vCPU_hours": 8.7, "longest_run": "Our DFT code, HSE06+D3 single point (8 atoms, 75 k-points, spin-polarised): 5.7 min on 16 vCPUs (Intel Xeon)"}, {"method": "HSEsol", "program": "our DFT code", "values": {"volume": 23.6, "a": 5.88, "c": 10.92}, "magnetic_order": "antiferromagnetic", "vCPU_hours": 10, "longest_run": "Our DFT code, HSEsol relaxation (8 atoms, 75 k-points, spin-polarised, 4 steps): 8.1 min on 16 vCPUs (Intel Xeon)"}, {"method": "PBE0", "program": "our DFT code", "values": {"volume": 24.62, "a": 5.967, "c": 11.063}, "magnetic_order": "antiferromagnetic", "vCPU_hours": 7.8, "longest_run": "Our DFT code, PBE0 single point (8 atoms, 75 k-points, spin-polarised): 10 min on 16 vCPUs (Intel Xeon)"}, {"method": "r²SCAN0", "program": "our DFT code", "values": {"volume": 24.52, "a": 5.972, "c": 11}, "magnetic_order": "antiferromagnetic", "vCPU_hours": 5.8, "longest_run": "Our DFT code, r²SCAN0 single point (8 atoms, 75 k-points, spin-polarised): 5.5 min on 16 vCPUs (Intel Xeon)"}, {"method": "r²SCANh", "program": "our DFT code", "values": {"volume": 24.25, "a": 5.946, "c": 10.973}, "magnetic_order": "antiferromagnetic", "vCPU_hours": 7.8, "longest_run": "Our DFT code, r²SCANh relaxation (8 atoms, 75 k-points, spin-polarised, 4 steps): 8.7 min on 16 vCPUs (Intel Xeon)"}]}, "without_a_value": [{"methods": ["SCAN in VASP"], "why": "Our set-up doesn't run it."}]}